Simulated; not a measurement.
{"formula": "SrCaNi2As2", "space_group": "P-3m1", "property": "magnetic ground state among collinear orders", "method": {"name": "r²SCAN", "program": "dft", "known_error": "On metals of V to Ni other than oxides and halides in our tests, it told rightly whether a magnet has a net moment or is an antiferromagnet in 82 of 96, made strong magnets' net moments 14% too large on average, and gave moments to 13 of 22 that have no magnetic order. Its competing phases and elements may have used any of our builds. Put on one zero, their energies agreed within 0.13 meV per atom in nine of ten, but about one magnetic run in fifty ended in another state."}, "notes": ["The moments are spins alone, and a site's is that within a sphere whose radius is about 0.4 of its atom's shortest bond.", "Moments that are too large can reverse the polarisation's sign, as they do in iron.", "In our tests r²SCAN made most magnetic metals' net moments too large, a few by over half. A weak moment can be several times too large, and even a large one may not be real."], "caution": "Some of these results are doubtful; see the notes after them.", "values": {"magnetic_order": "ferromagnetic", "kind_of_order_is_decided_in_this_method": false, "net_moment_μB_per_formula_unit": 0.4, "magnetisation_T": 0.038, "site_moments_μB": {"Ni": 0.16}, "spin_polarisation_at_fermi_level_percent": -37, "list_of_orders": [{"order": "parallel spins (0.3 μB on Ni)", "energy_meV_per_magnetic_atom": 0}, {"order": "spins opposed in none of the Ni–Ni pairs at 4.75 Å and all at 5.10 Å", "energy_meV_per_magnetic_atom": 1.8}, {"order": "spins opposed in all of the Ni–Ni pairs at 4.75 Å and none at 5.10 Å", "energy_meV_per_magnetic_atom": 4.5}, {"order": "no moments", "energy_meV_per_magnetic_atom": 7.0}]}, "structure": {"cell": {"a": 4.022, "c": 8.73}, "sites": [["Sr", "1a", 0, 0, 0], ["Ca", "1b", 0, 0, 0.5], ["Ni", "2d", "1/3", "2/3", 0.261], ["As", "2d", "1/3", "2/3", 0.7388]], "relaxed_in": "r²SCAN", "starting_structure": "a calculated one from the Alexandria database"}, "ground_state": {"method": "r²SCAN", "program": "dft", "energy_above_hull_meV_per_atom": 11}, "notes_on_the_results": {"notes": ["By their coarse meshes of k-points, the list's energies can be several meV off.", "The polarisation is averaged over about 0.1 eV, and is negative since it favours the minority spin.", "The magnetic order is undecided, since the lowest states are too close to rank with confidence. One of them has opposed spins and no net moment, and the values are for another. DFT often gives a metal weak moments that the real one lacks, so this one's may not be real.", "This is the lowest state found from ten collinear starts. The list's distances and energies, per Ni, are from rougher runs with fewer k-points, on the structure relaxed from parallel spins. With the two compared states relaxed and with the full k-points, the best other state lies 0.5 meV per Ni higher."]}}